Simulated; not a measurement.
{"formula": "RbPdF3", "space_group": "Pm-3m", "property": "effective masses", "method": {"name": "r²SCAN without spin–orbit coupling or phonons, as the bare bands' conductivity masses, averaged over each edge's carriers at 300 K", "program": "The DFT code and BoltzTraP2 26.3.1", "known_error": "We have no test on magnets, whose masses depend strongly on the functional."}, "notes": ["The distance to the next band is the least at one k-point, among the states within 0.1 eV of the edge.", "The moments are held in their order, which a real crystal may have lost at 300 K. Another order, even of nearly the same energy, can halve or double a heavy mass.", "The remaining notes are on the crystal's structure and ground state.", "r²SCAN can choose the wrong magnetic order, or give one to a crystal that really has none."], "caution": "Some of these results are doubtful; see the notes after them.", "values": {"electron_mass_mₑ": 1.7, "electron_density_of_states_mass_mₑ": 4.0, "effective_density_of_conduction_states_at_300_K_per_cm3": 2e+20, "distance_to_the_next_conduction_band_of_its_spin_eV": 0.73, "hole_mass_mₑ": 0.95, "hole_density_of_states_mass_mₑ": 9.5, "effective_density_of_valence_states_at_300_K_per_cm3": 7.4e+20, "distance_to_the_next_valence_band_of_its_spin_eV": 0.0}, "structure": {"cell": {"a": 4.3}, "sites": [["Rb", "1a", 0, 0, 0], ["Pd", "1b", 0.5, 0.5, 0.5], ["F", "3c", 0, 0.5, 0.5]], "relaxed_in": "r²SCAN", "starting_structure": "a calculated one from the Materials Project"}, "ground_state": {"method": "r²SCAN", "program": "dft", "energy_above_hull_meV_per_atom": 0, "magnetic_order": "antiferromagnetic"}, "notes_on_the_results": {"notes": ["Two bands of one spin meet at the valence top.", "The gap of these bands, 1.86 eV, is well under HSE06's, 3.61, so their edges may be other states than the real ones, or have other shapes.", "The magnetic cell is twice as large as the crystal's primitive cell. That folds the bands, so the next band can be the same one, brought from another wavevector.", "The remaining notes are on the crystal's structure and ground state.", "Learned potentials relaxed some other structures of this formula and put them higher, and DFT didn't calculate them, so one may still be lower.", "Without a U, the gap in r²SCAN of a compound with moments on an open d shell can be several times too narrow."]}, "run_times": {"this_property": ["r²SCAN single point with band energies, 2 runs (10 atoms, 6×6×6 k-mesh, spin-polarised): 10 s (bands at 1 k-point) and 12 s (bands at 20 k-points) on 4 vCPUs (AMD EPYC).", "r²SCAN single point with band energies, 5 runs (10 atoms, 6×6×6 k-mesh, spin-polarised): from 9 s (bands at 122 k-points) to 19 s (bands at 320 k-points) on 16 vCPUs (AMD EPYC), summing to 65 s.", "BoltzTraP2, band interpolation and Boltzmann transport (10 atoms, 14 bands, 475 irreducible k-points): 23 s on 4 vCPUs (Intel Xeon).", "Together these used 20 vCPU-minutes."]}}